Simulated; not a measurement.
{"formula": "(SeBr3)(IBr2)", "space_group": "P-1", "property": "relaxed structure and formation energy", "method": {"name": "r²SCAN+rVV10", "program": "dft", "known_error": "On crystals of molecules or chains in our tests, it missed measured formation enthalpies by 0.07 eV per atom and volumes by 3% on average. Its competing phases and elements may have used any of our builds. Put on one zero, their energies agreed within 0.13 meV per atom in nine of ten, but about one magnetic run in fifty ended in another state."}, "notes": ["The values with spin–orbit coupling rest on a further run, with no atom moved. All the others leave it out.", "The hull is built from a list of measured and predicted phases of these elements, in the same method. Most of those were relaxed by a learned potential and then loosely by DFT, which in a few left the potential's cell as it was.", "The cohesive energy is relative to free atoms, and not to free molecules.", "A label such as I1 counts that element's sites, in the structure's order.", "With spin–orbit coupling a gap in r²SCAN+rVV10 is usually too narrow, so it needn't be nearer the real one than the gap without."], "caution": "Some of these results are doubtful; see the notes after them.", "values": {"formation_energy_eV_per_atom": -0.101, "energy_above_hull_meV_per_atom": 29, "cohesive_energy_eV_per_atom": 1.75, "band_gap_eV": 1.43, "gap_is_direct": false, "least_direct_gap_eV": 1.49, "density_g_per_cm3": 4.11, "volume_Å3_per_atom": 34.95, "magnetic_order": "none", "formation_energy_with_spin_orbit_eV_per_atom": -0.102, "band_gap_with_spin_orbit_eV": 1.28, "least_direct_gap_with_spin_orbit_eV": 1.32, "dimensions_of_bonding": 0, "is_polar": false, "nearest_neighbours_Å": {"Se–Br": 2.34, "I–Br": 2.71}, "neighbours": {"Se": "3 Br (1 at 2.34, 1 at 2.37 and 1 at 2.38 Å) [SeBr₃ trigonal pyramid]", "I1 and I2": "2 Br at 2.71 Å (180° apart)", "Br1 and Br4": "1 I at 2.71 Å and 1 Br at 2.89 to 3.04 Å (I–Br–Br 94 to 100°)", "Br2": "1 Se at 2.34 Å", "Br3 and Br5": "1 Se at 2.37 to 2.38 Å and 1 Br at 2.89 to 3.04 Å (Se–Br–Br 172 to 176°)"}, "lowest_mixture_of_other_formulas": [{"formula": "SeBr4", "space_group": "C2/c", "share_of_atoms": 0.714, "formation_energy_eV_per_atom": -0.154, "structure_is_by_analogy": true}, {"formula": "IBr", "space_group": "Cmcm", "share_of_atoms": 0.286, "formation_energy_eV_per_atom": -0.07, "structure_is_from": "the Materials Project"}], "energy_above_that_mixture_meV_per_atom": 29}, "structure": {"cell": {"a": 5.989, "b": 9.537, "c": 10.335, "alpha": 107.5, "beta": 77.2, "gamma": 69.2}, "sites": [["Se", "2i", 0.2646, 0.2345, 0.8672], ["I", "1a", 0, 0, 0], ["I", "1g", 0, 0.5, 0.5], ["Br", "2i", 0.1747, 0.7304, 0.5422], ["Br", "2i", 0.0517, 0.2246, 0.7032], ["Br", "2i", 0.3302, -0.006, 0.2869], ["Br", "2i", 0.4769, 0.7454, 0.8895], ["Br", "2i", 0.3384, 0.4632, 0.866]], "relaxed_in": "r²SCAN+rVV10", "before_relaxation": {"source": "a calculated one from the Alexandria database", "space_group": "P-1", "cell": {"a": 8.393, "b": 8.767, "c": 11.125, "alpha": 85.77, "beta": 74.33, "gamma": 61.51}, "sites": [["Se", "2i", 0.4418, 0.2038, 0.845], ["I", "1a", 0, 0, 0], ["I", "1g", 0, 0.5, 0.5], ["Br", "2i", 0.0834, 0.7441, 0.5577], ["Br", "2i", 0.244, 0.2845, 0.7064], ["Br", "2i", 0.2579, 0.0102, 0.2892], ["Br", "2i", 0.3768, 0.8904, 0.9207], ["Br", "2i", 0.4815, 0.456, 0.8313]]}}, "notes_on_the_results": {"notes": ["DFT reaches this structure both by itself and after a learned potential has taken the relaxation's first steps. No distortion of lower symmetry was looked for, except any that an order of spins or orbitals brings, so the crystal may be unstable against one.", "The crystal's relaxation moved far from the starting structure.", "The strongest bonds, judged by their lengths, form separate SeBr₃ and IBr₂ groups, and the shortest contact between those is Br–Br at 2.89 Å.", "The formation energy is relative to trigonal Se, solid I₂ and solid Br₂.", "No moments survive from a start with parallel spins.", "The band gap is indirect, from the zone-boundary point k = (0.5, 0, 0.5) to a point near k = (0.36, 0.26, 0.05). The least direct gap lies at a point near k = (0.44, 0.15, 0.24). Here k is in the reciprocal axes of the conventional cell.", "In our tests on crystals of molecules, so narrow a gap in r²SCAN+rVV10 was typically 25 to 40% narrower than HSE06's, which may itself be too narrow."]}, "run_times": {"relaxation_and_ground_state": ["The learned potential PET-MAD, first guess at the structure, which DFT may not use (14 atoms): 15 s on 4 vCPUs (AMD EPYC).", "r²SCAN+rVV10 single point, 2 runs (14 atoms, 18 k-points, spin-polarised): 14 to 15 s each on 16 vCPUs (Intel Xeon).", "r²SCAN+rVV10 single point (14 atoms, 12 k-points): 19 s on 4 vCPUs (Intel Xeon).", "r²SCAN+rVV10 relaxation, 6 runs (14 atoms): from 13 s (96 k-points, 2 steps) to 39 s (18 k-points, 25 steps) on 16 vCPUs (Intel Xeon), summing to 2.1 min.", "r²SCAN+rVV10 single point with band energies, 3 runs (14 atoms, 24 k-points): from 13 s (bands at 60 k-points) to 16 s (bands at 104 k-points) on 16 vCPUs (Intel Xeon), summing to 45 s.", "r²SCAN+rVV10+SOC single point with band energies, 2 runs (14 atoms, 12 k-points): 15 s (bands at 15 k-points) and 48 s (with a search for the band edges over many further k-points) on 16 vCPUs (Intel Xeon).", "Together these used 73 vCPU-minutes."]}}